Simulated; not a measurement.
{"formula": "Na4ScNp3S8", "space_group": "R-3m", "property": "effective masses", "method": {"name": "r²SCAN without spin–orbit coupling or phonons, as the bare bands' conductivity masses, averaged over each edge's carriers at 300 K", "program": "The DFT code and BoltzTraP2 26.3.1", "known_error": "We have no test on magnets or on f bands, whose masses depend strongly on the functional."}, "notes": ["A carrier's mass is the harmonic mean over directions.", "The distance to the next band is the least at one k-point, among the states within 0.1 eV of the edge.", "A density-of-states mass is that of one band with both spins which would hold as many carriers.", "Spin–orbit coupling splits a degenerate valence top, and can make the holes' density-of-states mass lighter.", "The moments are held in their order, which a real crystal may have lost at 300 K. Another order, even of nearly the same energy, can halve or double a heavy mass.", "Values are capped at 50 mₑ. A heavier mass is only rough, and the interpolation's noise can make it far too light.", "The calculated cell is nearly 4 copies of a smaller one. That folds the bands, so the next band can be the same one, brought from another wavevector.", "In reality an actinide's 5f bands are much changed by spin–orbit coupling and by correlation, which are left out, so the figures for any edge that is made of them are only a rough guide.", "The remaining notes are on the crystal's structure and ground state.", "A partly filled 5f shell has several states in r²SCAN, and a calculation can end in one that is up to 0.1 eV per atom above the lowest, with another gap and another ranking of the magnetic orders.", "The ground state's moments on neptunium are the spins alone, without the orbital moments that spin–orbit coupling brings. The real moments on neptunium, and their order, may be quite different, or they may vanish.", "r²SCAN puts the filled 5f levels of neptunium too high and the empty ones too low, so the real gap may be much wider than r²SCAN's.", "The ground state's two gaps alone don't show whether spin–orbit coupling has inverted the bands.", "With spin–orbit coupling a gap in r²SCAN is usually too narrow, unless the bands are inverted, so it needn't be nearer the real one than the gap without.", "r²SCAN can choose the wrong magnetic order, or give one to a crystal that really has none."], "caution": "Some of these results are doubtful; see the notes after them.", "values": {"electron_mass_mₑ": 0.53, "electron_masses_by_direction_mₑ": {"in the ab plane": 0.42, "along c": 1.1}, "electron_density_of_states_mass_mₑ": 0.33, "effective_density_of_conduction_states_at_300_K_per_cm3": 4.7e+18, "distance_to_the_next_conduction_band_of_its_spin_eV": 0.09, "distance_to_the_conduction_bottom_of_the_other_spin_eV": 0.39, "hole_mass_mₑ": 1.3, "hole_masses_by_direction_mₑ": {"in the ab plane": 0.84, "along c": "over 50"}, "hole_density_of_states_mass_mₑ": 2.7, "effective_density_of_valence_states_at_300_K_per_cm3": 1.1e+20, "distance_to_the_next_valence_band_of_its_spin_eV": 0.0, "distance_to_the_valence_top_of_the_other_spin_eV": 2.23}, "structure": {"cell": {"a": 8.046, "c": 19.771}, "sites": [["Na", "3a", 0, 0, 0], ["Na", "9e", 0.5, 0, 0], ["Sc", "3b", 0, 0, 0.5], ["Np", "9d", 0.5, 0, 0.5], ["S", "6c", 0, 0, 0.2448], ["S", "18h", 0.1582, 0.8418, 0.5753]], "relaxed_in": "r²SCAN", "starting_structure": "a calculated one from the Alexandria database"}, "ground_state": {"method": "r²SCAN", "program": "dft", "energy_above_hull_meV_per_atom": 14, "magnetic_order": "ferromagnetic", "kind_of_order_is_decided_in_this_method": false}, "notes_on_the_results": {"notes": ["Spin–orbit coupling, which is left out, takes much of r²SCAN's gap, so the real masses may be far from these, and even several times lighter.", "Holes: 0.84 mₑ in the ab plane and 240 along c, with a harmonic mean of 1.25. Their density-of-states mass, that of one band with both spins which would hold as many carriers as all their valleys do, is 2.65 mₑ. Two bands of one spin meet at the edge, to within 5 meV. The other spin's edge lies about 2.23 eV lower.", "The gap of these bands, 0.36 eV, is well under HSE06's, 1.12, so their edges may be other states than the real ones, or have other shapes.", "The remaining notes are on the crystal's structure and ground state.", "The magnetic order is undecided, since the lowest states are too close to rank with confidence.", "The gap depends on the order: in r²SCAN and on the same k-points, another state, with opposed spins and no net moment, has a gap that is 0.12 eV wider."]}, "run_times": {"this_property": ["r²SCAN single point with band energies, 6 runs (16 atoms, 128 k-points, spin-polarised): from 59 s (bands at 121 k-points) to 2.8 min (bands at 320 k-points) on 16 vCPUs, summing to 11 min.", "BoltzTraP2, band interpolation and Boltzmann transport (16 atoms, 9 bands, 497 irreducible k-points): 10 s on 4 vCPUs (Intel Xeon).", "Together these used 3.1 vCPU-hours."]}}